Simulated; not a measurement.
{"formula": "CmFePO", "space_group": "P4/nmm", "property": "magnetic ground state among collinear orders", "method": {"name": "r²SCAN", "program": "dft", "known_error": "On compounds of Ce, Yb and the actinides in our tests, it told rightly whether a magnet has a net moment or is an antiferromagnet in 29 of 41, and gave moments to 30 of 43 that have no magnetic order."}, "notes": ["The moments are spins alone, and a site's is that within a sphere whose radius is about 0.4 of its atom's shortest bond.", "The values with spin–orbit coupling rest on a further run, with no atom moved and the spins started along c. All the others leave it out.", "Nearly all the compounds of Cm from which the hull is built are copies of like elements' compounds, so a missing competing phase is likelier than usual.", "Plain r²SCAN's moments in the antiferromagnetic metals that we tested were about right where the measured ones are large, but 1 to 2 μB too high where those are about 2 μB or less. Plain r²SCAN also gives moments, small or large, to many metals that have no magnetic order.", "In square sheets of Fe in tetrahedra, r²SCAN gives moments that are too large, and often a gap. Real crystals with such sheets are mostly metals, with smaller moments or, as in FeSe and LiFeAs, no magnetic order."], "caution": "Some of these results are doubtful; see the notes after them.", "values": {"magnetic_order": "antiferromagnetic", "kind_of_order_is_decided_in_this_method": false, "net_moment_μB_per_formula_unit": 0.0, "site_moments_μB": {"Cm": [6.29, -6.29], "Fe": [2.51, -2.51]}, "with_spin_orbit": {"sizes_of_spin_moments_μB": {"Cm": 6.11, "Fe": 2.5}}, "without_it_on_the_same_k_points": {"sizes_of_spin_moments_μB": {"Cm": 6.29, "Fe": 2.5}}, "list_of_orders_from_another_structure_or_filling": [{"order": "the ground state's order (spins opposed in half of the Fe–Fe pairs at 2.75 Å, half of the Cm–Fe pairs at 3.54 Å and half of the Cm–Cm pairs at 3.68 Å)", "energy_meV_per_magnetic_atom": -226}, {"order": "spins opposed in all of the Fe–Fe pairs at 2.75 Å, half of the Cm–Fe pairs at 3.54 Å and all of the Cm–Cm pairs at 3.68 Å", "energy_meV_per_magnetic_atom": -135}, {"order": "spins opposed in half of the Fe–Fe pairs at 2.75 Å, 3/4 of the Cm–Fe pairs at 3.54 Å and half of the Cm–Cm pairs at 3.68 Å", "energy_meV_per_magnetic_atom": -126}, {"order": "Cm opposed to Fe (spins opposed in none of the Fe–Fe pairs at 2.75 Å, all of the Cm–Fe pairs at 3.54 Å and none of the Cm–Cm pairs at 3.68 Å)", "energy_meV_per_magnetic_atom": -15.3}, {"order": "parallel spins", "energy_meV_per_magnetic_atom": 0}]}, "structure": {"origin_choice": 2, "cell": {"a": 3.892, "c": 8.359}, "sites": [["Cm", "2c", 0.25, 0.25, 0.3536], ["Fe", "2a", 0.75, 0.25, 0], ["P", "2c", 0.25, 0.25, 0.8522], ["O", "2b", 0.75, 0.25, 0.5]], "relaxed_in": "r²SCAN", "starting_structure": "a guess, made by putting other elements into another crystal's structure, with its cell estimated from like compounds, by learned potentials and a fit to DFT's volumes"}, "ground_state": {"method": "r²SCAN", "program": "dft", "energy_above_hull_meV_per_atom": 0}, "notes_on_the_results": {"notes": ["By their coarse meshes of k-points, the list's energies can be several meV off.", "The runs in the list of orders had another structure, spin state or filling of the orbitals than the ground state, so their energies don't measure the coupling of its spins.", "Spins are opposed in half of the Fe–Fe pairs at 2.75 Å and in half of the Cm–Fe pairs at 3.54 Å.", "This is the lowest state found from 25 collinear starts. The list's distances and energies, per Cm or Fe atom, are from rougher runs with fewer k-points, on one structure close to the final one. With the two compared states relaxed and with the full k-points, this state lies 222 meV per Cm or Fe atom below parallel spins. The list leaves out further states, from −124 up.", "In its magnetic order, a distortion strains the crystal by up to 1.0% and shifts atoms by up to 0.01 Å, which is averaged out in the structure that is given.", "Its orders lie further apart than couplings of spins could put them, mostly by their fillings of the 5f orbitals, so the order is in doubt."]}}